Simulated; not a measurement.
{"series": "Binding of L, with a charge of −1, to give Ti(IV) with 2 × L, at a net charge of +2", "what_changes": "the ligand L", "about": "These values are gathered from the members' own records, and the series may have further members that aren't given here. A pair of members is compared in the methods that have both. The methods disagree on it if two put it in opposite orders, each by more than any stated margin, and it's otherwise too close to tell if one is within that margin. Signs are counted likewise. A percentage is null where the mean size is within the margin. Agreement between methods doesn't show that they're right.", "quantities": [{"quantity": "log₁₀ K of binding, with 12 outer waters", "methods_and_checks": ["Single points in def2-TZVPD and SMD water, with any CCSD(T) in a local approximation (DLPNO) and near its basis limit, on B3LYP-D4's structures and vibrations of the lowest forms that a learned potential proposed, at 25 °C. Any CCSD(T) has ωB97M-V's outer waters. All methods share their arrangements, which scatter by about 6 kJ/mol a solute, so small differences between members may be chance. Against 553 binding constants that were measured, or follow from measured constants, ωB97M-V's values with 12 outer waters were 2.5 powers of ten off on average (50% of their mean size), with a mean error of +1.8. The other methods' average misses were: PBE0-D3(BJ) 3.3, r²SCAN-D4 2.9, CCSD(T) 2.5 (on 131). Between like-charged cases that differ only in the ion or the ligand, the 2741 changes were off by 67% of their measured mean size, and 92% of the 1754 of a power of ten or more had the right sign. Within one oxidation state, the 2708 changes were off by 67% of their measured mean size, and 92% of the 1736 of a power of ten or more had the right sign. The check of ωB97M-V, whose marks were 2 powers of ten, 50% and 85%, was missed.", "The local approximation can err more for a metal's oxo ions than for other species. On seven such reactions it was within 0.04 eV of canonical CCSD(T) for four, and off by 1.0, 2.2 and 2.3 powers of ten for the rest, the last being for HMnO₄'s pKa with no outer waters, which it puts at −2.0 against the canonical −4.3 (about 50% off)."], "members": [{"member": "chloride, as Cl⁻", "note": "[TiCl(H₂O)₅]³⁺ + Cl⁻ ⇌ [TiCl₂(H₂O)₄]²⁺ + H₂O.", "ωB97M-V": -4.9, "PBE0-D3(BJ)": -4.5, "r²SCAN-D4": -5.2, "CCSD(T)": -2.2}, {"member": "fluoride, as F⁻", "note": "[TiF(H₂O)₅]³⁺ + F⁻ ⇌ [TiF₂(H₂O)₄]²⁺ + H₂O.", "ωB97M-V": 10.8, "PBE0-D3(BJ)": 10.1, "r²SCAN-D4": 10.0, "CCSD(T)": 13.0}], "agreement": {"margin": 0.5, "all methods": {"on_each_member's_sign": {"agree": 2, "disagree": 0}, "on_each_pair's_order": {"agree": 1, "disagree": 0}}, "PBE0-D3(BJ) against ωB97M-V": {"on_each_member's_sign": {"agree": 2, "disagree": 0}, "on_each_pair's_order": {"agree": 1, "disagree": 0}, "mean_difference": -0.15, "mean_absolute_difference_as_percent_of_the_mean_size": 7.0, "mean_absolute_difference_in_changes_between_members_as_percent_of_their_mean_size": 7.0}, "r²SCAN-D4 against ωB97M-V": {"on_each_member's_sign": {"agree": 2, "disagree": 0}, "on_each_pair's_order": {"agree": 1, "disagree": 0}, "mean_difference": -0.55, "mean_absolute_difference_as_percent_of_the_mean_size": 7.0, "mean_absolute_difference_in_changes_between_members_as_percent_of_their_mean_size": 3.2}, "CCSD(T) against ωB97M-V": {"on_each_member's_sign": {"agree": 2, "disagree": 0}, "on_each_pair's_order": {"agree": 1, "disagree": 0}, "mean_difference": 2.45, "mean_absolute_difference_as_percent_of_the_mean_size": 31.2, "mean_absolute_difference_in_changes_between_members_as_percent_of_their_mean_size": 3.2}}}, {"quantity": "log₁₀ K of binding, with no outer waters", "methods_and_checks": ["Single points in def2-TZVPD and SMD water, with any CCSD(T) in a local approximation (DLPNO) and near its basis limit, on B3LYP-D4's structures and vibrations of the lowest forms that a learned potential proposed, at 25 °C. Each species' form was chosen by ωB97M-V, allowing for outer waters, and so needn't be its lowest without them, or in another method. Against 553 binding constants that were measured, or follow from measured constants, ωB97M-V's values with no outer waters were 9.3 powers of ten off on average (185% of their mean size), with a mean error of +9.3. The other methods' average misses were: PBE0-D3(BJ) 10.0, r²SCAN-D4 10.1, LC-ωPBE-D3(BJ) 10.4, CCSD(T) 9.1 (on 188). Between like-charged cases that differ only in the ion or the ligand, the 2741 changes were off by 121% of their measured mean size, and 93% of the 1754 of a power of ten or more had the right sign. Within one oxidation state, the 2708 changes were off by 120% of their measured mean size, and 93% of the 1736 of a power of ten or more had the right sign. The check of ωB97M-V, whose marks were 2 powers of ten, 50% and 85%, was missed.", "The local approximation can err more for a metal's oxo ions than for other species. On seven such reactions it was within 0.04 eV of canonical CCSD(T) for four, and off by 1.0, 2.2 and 2.3 powers of ten for the rest, the last being for HMnO₄'s pKa with no outer waters, which it puts at −2.0 against the canonical −4.3 (about 50% off)."], "members": [{"member": "chloride, as Cl⁻", "note": "[TiCl(H₂O)₅]³⁺ + Cl⁻ ⇌ [TiCl₂(H₂O)₄]²⁺ + H₂O.", "ωB97M-V": 17.0, "PBE0-D3(BJ)": 18.5, "r²SCAN-D4": 18.6, "LC-ωPBE-D3(BJ)": 17.4, "CCSD(T)": 19.7}, {"member": "fluoride, as F⁻", "note": "[TiF(H₂O)₅]³⁺ + F⁻ ⇌ [TiF₂(H₂O)₄]²⁺ + H₂O.", "ωB97M-V": 35.4, "PBE0-D3(BJ)": 35.5, "r²SCAN-D4": 36.8, "LC-ωPBE-D3(BJ)": 34.9, "CCSD(T)": 37.6}], "agreement": {"margin": 0.5, "all methods": {"on_each_member's_sign": {"agree": 2, "disagree": 0}, "on_each_pair's_order": {"agree": 1, "disagree": 0}}, "PBE0-D3(BJ) against ωB97M-V": {"on_each_member's_sign": {"agree": 2, "disagree": 0}, "on_each_pair's_order": {"agree": 1, "disagree": 0}, "mean_difference": 0.8, "mean_absolute_difference_as_percent_of_the_mean_size": 3.1, "mean_absolute_difference_in_changes_between_members_as_percent_of_their_mean_size": 7.6}, "r²SCAN-D4 against ωB97M-V": {"on_each_member's_sign": {"agree": 2, "disagree": 0}, "on_each_pair's_order": {"agree": 1, "disagree": 0}, "mean_difference": 1.5, "mean_absolute_difference_as_percent_of_the_mean_size": 5.7, "mean_absolute_difference_in_changes_between_members_as_percent_of_their_mean_size": 1.1}, "LC-ωPBE-D3(BJ) against ωB97M-V": {"on_each_member's_sign": {"agree": 2, "disagree": 0}, "on_each_pair's_order": {"agree": 1, "disagree": 0}, "mean_difference": -0.05, "mean_absolute_difference_as_percent_of_the_mean_size": 1.7, "mean_absolute_difference_in_changes_between_members_as_percent_of_their_mean_size": 4.9}, "CCSD(T) against ωB97M-V": {"on_each_member's_sign": {"agree": 2, "disagree": 0}, "on_each_pair's_order": {"agree": 1, "disagree": 0}, "mean_difference": 2.45, "mean_absolute_difference_as_percent_of_the_mean_size": 9.4, "mean_absolute_difference_in_changes_between_members_as_percent_of_their_mean_size": 2.7}}}, {"quantity": "the product's shortest bond from the centre to that ligand, in Å", "methods_and_checks": ["B3LYP-D4 in C-PCM water, with no outer waters. Each species' form was chosen by ωB97M-V, allowing for outer waters, and so needn't be its lowest without them, or in another method."], "members": [{"member": "chloride, as Cl⁻", "note": "In [TiCl₂(H₂O)₄]²⁺.", "B3LYP-D4": 2.21}, {"member": "fluoride, as F⁻", "note": "In [TiF₂(H₂O)₄]²⁺.", "B3LYP-D4": 1.761}]}]}